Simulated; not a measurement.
{"formula": "Ag2InBSe4", "space_group": "I-4", "property": "vacancy", "of": {"defect": "In vacancy", "charge": 0}, "method": {"name": "r²SCAN supercell, relaxed in a fixed cell", "program": "dft", "known_error": "In 25 pure metals the vacancy's energy was 0.3 eV from the measured one on average and up to 1.1 eV off, and five vacancies other than O's in compounds with a gap were 0.2 to 1.1 eV too low; no alloy or metallic compound was checked, and of magnetic compounds only two oxides, whose O vacancies were 0.3 and 0.9 eV too high."}, "notes": ["It is in a supercell of 64 atoms that repeats every 11.9 Å.", "In the compound the chemical potential of In is at most its element's, and wherever it is lower, the vacancy costs less by as much.", "Only the neutral defect was calculated, though in a crystal with a gap a charged one may cost less.", "The remaining notes are on the crystal's structure and ground state.", "r²SCAN puts Cu's and Ag's filled d levels too high, so such a compound's gap is typically 0.6 to 1.1 eV too narrow, and can close."], "structure": {"cell": {"a": 5.929, "c": 10.691}, "sites": [["Ag", "2a", 0, 0, 0], ["Ag", "2c", 0, 0.5, 0.25], ["In", "2b", 0, 0, 0.5], ["B", "2d", 0, 0.5, 0.75], ["Se", "8g", 0.2073, 0.2938, 0.8573]], "relaxed_in": "r²SCAN", "starting_structure": "a calculated one, made by putting other elements into a structure from the Materials Project or the Crystallography Open Database and relaxing it with the learned potential PET-OMat"}, "values": {"formation_energy_with_its_atom_put_in_its_element_eV": 3.31, "the_same_with_no_atom_moved_eV": 3.94, "element_as": "tetragonal In (space group I4/mmm)", "change_of_net_moment_muB": 1.0}, "ground_state": {"method": "r²SCAN", "program": "dft", "energy_above_hull_meV_per_atom": 32, "magnetic_order": "none"}, "notes_on_the_results": {"notes": ["Relaxing moves the nearest atoms: 4 Se by 0.09 to 1.26 Å inwards. That counts only the distance from the site, and the whole move is up to 1.69 Å. The distances that shorten by 0.4 Å or more, to under 3.6 Å, are 1 Se–Se from 4.28 to 2.42 Å, 1 Ag–Ag from 3.99 to 3.04 Å, 1 Ag–Ag from 3.99 to 3.24 Å, 2 Se–Se from 4.26 to 3.34 Å, 1 Ag–B from 3.99 to 3.28 Å and 1 B–Se from 4.87 to 3.57 Å. One further B atom moves by 0.7 Å.", "The crystal's gap in r²SCAN is 0.94 eV, and the vacancy leaves 1.0 empty states in it, about 0.3 eV above the valence band.", "A learned potential (PET-OMat) gave DFT its first guess, and found no other low minimum by pushing the atoms around this vacancy. Three further starting structures for DFT had a new bond between two of the vacancy's anions, or one anion moved into the empty site. One of the first kind gave the lowest form. Also relaxed: the same site from its first guess, 0.13 eV higher (its largest move is Se's 0.36 Å and its shortest new contact is Ag–Ag at 3.47 Å)."]}, "run_times": {"this_property": ["The learned potential PET-OMat, relaxations of a supercell with a vacancy (63 atoms, 1 defect position): 36 s on 16 vCPUs (AMD EPYC).", "r²SCAN relaxation in a fixed cell, 11 runs (2×2×2 k-mesh): from 25 s (63 atoms, spin-polarised, 2 steps) to 2.9 min (63 atoms, spin-polarised, 7 steps) on 16 vCPUs (AMD EPYC), summing to 16 min.", "r²SCAN single point, 16 runs (63 atoms, spin-polarised): from 36 s (2×2×2 k-mesh) to 3.2 min (32 k-points) on 16 vCPUs (AMD EPYC), summing to 19 min.", "r²SCAN single point (8 atoms, 4×4×4 k-mesh): 7 s on 4 vCPUs (AMD EPYC).", "Together these used 9.6 vCPU-hours.", "Its runs, timed or not, include those on the perfect crystal, but not any shared ones behind its element's energy."]}}